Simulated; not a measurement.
{"property": "capture of carriers at a defect's level", "host": "Hf₀.₅Zr₀.₅O₂ in hafnia's polar orthorhombic form, with Hf and Zr in alternate (001) planes", "formula": "HfZrO4", "space_group": "Pc", "defect": "Ta on a site of Hf next to Y on a site of Zr", "symbol": "Ta_Hf–Y_Zr", "level": "(-1/-2)", "method": "Every value is calculated by DFT, and not measured, in our plane-wave PAW DFT code. Each is under its method's name: the screened hybrid HSE06; DD-r²SCAN, which is r²SCAN with a share of 1/ε∞ = 0.205 of unscreened exact exchange; the middle-range hybrid HISS; or plain r²SCAN, whose gap is too narrow. The cell has 144 sites, on r²SCAN's lattice, with one mean-value k-point and smooth cutoffs centred on 510 eV (HSE06 and HISS) and 540 eV (DD-r²SCAN and r²SCAN). Each charge's start came from a search of many sites, shapes and spins in r²SCAN and HSE06, on an earlier build. HSE06 relaxed those starts. To find two states that a downhill path joins, one charge's structure is then given the other charge and relaxed. Each method relaxed both states at those spins, and followed each along the line through the minima, with closed shells kept unpolarised. Lower electronic states were searched for at both minima's structures, and not at the other points. The points take a looser SCF tolerance than the default, which moved a test's energy by under 0.2 meV. Where the carrier leaves its orbital on the defect, the difference of the two curves is extended as a straight line. Levels have Kumagai and Oba's correction (Phys. Rev. B 89, 195205), and count from that method's own band edges. The ions beyond the cell are added, as a second vibration that a point charge displaces, to the relaxation energies, Huang–Rhys factors, light, barriers and cross-sections. Cross-sections follow Alkauskas, Yan and Van de Walle (Phys. Rev. B 90, 075202), on each method's anharmonic curves. All take HSE06's electron–phonon coupling with the bands within 26 meV of the edge, uncorrected for the cell's charge, and a point charge's Sommerfeld factor at HSE06's harmonic mean mass. That analysis is by our own code. There is no spin–orbit coupling, dispersion term, vibrational entropy or narrowing of the gap by vibrations.", "lab_check": {"result": "This kind missed most of the marks that were set before it was compared with measurements. Only its levels passed. The figures are HSE06's, mostly for Si, Ge and GaN, and no gate oxide or silicon nitride was checked.", "levels": "Passed in HSE06 and DD-r²SCAN, and missed in the other two. 55 of 57 were found, and missed by 0.13 eV on average (10% of the gap), and by up to 0.67. DD-r²SCAN's missed by 0.13, HISS's by 0.18 and r²SCAN's by 0.28. Differences within a host missed by 0.14 eV, which is 90% of their mean size, though those over 0.2 eV had the right sign in 93% of pairs. The only three in oxides (Ga₂O₃ and ZnO) were all about 0.4 eV too shallow (34 to 71% of their depth). HSE06's gaps of GaN and AlN are 8% too narrow, and the other hybrids' 5 to 16% too wide. Oxides' gaps may be further off.", "relaxation_energies": "Missed. 20 were too large by 0.17 eV on average (53% of the measured mean), as an offset and not a factor, and the other hybrids' were larger still. In GaN about 0.07 eV of that comes from how the measured ones are defined. Changes within a host were good to 28%, and those over 0.1 eV had the right sign in 96% of pairs. Ten phonon energies were 37% too low, largely as they leave out the ions beyond the cell.", "light": "Missed. All 16 energies were too low, by 0.45 eV on average (17%; DD-r²SCAN's missed by 12% and HISS's by 11%) and by up to 1.3 in ZnO, though changes over 0.2 eV within a host all had the right sign. Ten widths in GaN were within 11% on average, but their order was unreliable.", "cross_sections": "Missed badly. 30 of 44 got a value. The 16 that release under three times their relaxation energy were off by a median factor of 10, and by up to 10⁵. The other 14 were off by a median factor of about 6,000, and by up to 10¹⁰ or more, nearly all too low, as were all 7 at attractive centres.", "barriers": "Missed. The cross-sections' own had a value for only 11, which missed by 0.02 eV on average, or as much as their size. Of the 16 classical barriers on the curves, 8 were under 0.1 eV, and the rest were 0.12 to 2.3 eV. So a high barrier or a small cross-section here doesn't show that the real capture is slow."}, "known_error": "A random sample, of 69 levels of 25 defects, was repeated in HSE06 in a cell about twice as large, at one k-point. In gaps over 2 eV the levels moved by 0.3% of the gap on average, the relaxation energies by 1.5% of their mean and the barriers by 5% of theirs. In narrower gaps those were 1.3%, 7% and 27%, the last mostly in a few cases. Cross-sections typically moved under twofold, but at worst by over 10⁵ (in Ge). By the later, fuller set of those repeats, about one in nine distances between the minima, and one in seven Huang–Rhys factors, moved by 10% or more. Searching 26 crossings in all coordinates changed their barriers by about 20% of their mean, and lowered 5 by over 0.1 eV. In a small cell, VASP's HSE06 repeated 172 sums of the two relaxation energies to 0.3% of their mean in the wider gaps, and to 0.5% in the narrower. In one more it ended in another electronic state, and was 55% higher. A barrier that rests on an extended curve is rough. Searching 61 defects again, with three times the random moves, found a lower state at 7 of their 183 stable charges (4%).", "definitions": "Q is the mass-weighted distance along the straight line from the higher charge's minimum (x = 0) to the lower's (x = 1). A charge's relaxation energy is its energy at the other's structure above its own minimum. Its phonon energy is from the cell's curvature along Q about that minimum, and its Huang–Rhys factor counts the phonons in its relaxation. A barrier on the curves is the least classical energy at which the two states meet, with the carrier at its band's edge. Tunnelling or a crossing off the line can make a real activation energy far lower, and a repulsive centre's field adds to it. Marcus's is (released − λ)²/4λ, for the mean relaxation energy λ, where the two are within twofold. A capture is inverted if it releases more than the final charge's relaxation energy. Light's energies are vertical ones, between the level and that band's edge. They're given where they lie in the gap and both charges keep the carrier on the defect, and don't show that it glows. A width is at half height, for a Gaussian. It takes one vibration along the line for all those in the cell, and so is narrower than they would give wherever soft and stiff ones both take part. A cross-section is for direct capture by many phonons alone, into one final structure, and is the coefficient over √(3kT/m), with the density-of-states mass. It leaves out capture through excited or hydrogen-like states, other vibrations, Auger capture and light, so a real one can be far larger. The carrier is taken to be in its band, though many oxides trap holes by themselves. A host's atom between the sites, with an empty site beside it, has sometimes just swung aside by about 1 Å, with its bonds whole. A small v is a vacancy.", "notes_with_values_in_HSE06_unless_they_name_another_method": ["In this host HSE06 traps a hole with no defect, about 0.35 eV from its band's edge. So a defect binds one only by as much as its level is deeper than that.", "Some of these results are doubtful; see the notes after them."], "band_gap_eV": {"HSE06": 5.62, "DD-r²SCAN": 6.33, "HISS": 6.49, "r²SCAN": 4.47}, "level_above_valence_band_eV": {"HSE06": 5.49, "DD-r²SCAN": 5.99, "HISS": 6.39, "r²SCAN": 4.61}, "distance_between_the_minima_u½Å": {"HSE06": 4.27, "DD-r²SCAN": 4.47, "HISS": 4.51, "r²SCAN": 3.7}, "longest_move_of_an_atom_Å": {"HSE06": 0.24, "DD-r²SCAN": 0.26, "HISS": 0.26, "r²SCAN": 0.22}, "part_of_each_relaxation_energy_from_ions_beyond_the_cell_eV": 0.29, "states": [{"charge": -1, "net_spin_μB": 1, "structure_in_HSE06": "One Ta lies on a 7-fold site of Hf, with 7 O at 1.95 to 2.30 Å. One Y lies on a 7-fold site of Zr, with 7 O at 2.19 to 2.36 Å. Those two atoms are 3.71 Å apart.", "relaxation_energy_eV": {"HSE06": 1.28, "DD-r²SCAN": 1.38, "HISS": 1.52, "r²SCAN": 1.03}, "phonon_energy_meV": {"HSE06": 24, "DD-r²SCAN": 25, "HISS": 26, "r²SCAN": 23}, "Huang_Rhys_factor": {"HSE06": 45.0, "DD-r²SCAN": 48.0, "HISS": 51.0, "r²SCAN": 36.0}}, {"charge": -2, "net_spin_μB": 0, "structure_in_HSE06": "One Ta lies 0.30 Å from a 7-fold site of Hf, with 7 O at 1.91 to 2.65 Å. One Y lies on a 7-fold site of Zr, with 7 O at 2.16 to 2.36 Å. Those two atoms are 3.70 Å apart.", "relaxation_is_a_rough_one_from_an_extended_curve_in": "r²SCAN", "relaxation_energy_eV": {"HSE06": 0.85, "DD-r²SCAN": 0.92, "HISS": 0.94, "r²SCAN": 0.62}, "phonon_energy_meV": {"HSE06": 22, "DD-r²SCAN": 23, "HISS": 23, "r²SCAN": 21}, "Huang_Rhys_factor": {"HSE06": 29.0, "DD-r²SCAN": 31.0, "HISS": 32.0, "r²SCAN": 20.0}}], "electron_capture": {"reaction": "Ta_Hf–Y_Zr(-1) + e⁻ → Ta_Hf–Y_Zr(-2)", "centre": "repulsive", "energy_released_eV": {"HSE06": 0.13, "DD-r²SCAN": 0.35, "HISS": 0.1, "r²SCAN": -0.14}, "Marcus's_barrier_eV": {"HSE06": 0.21, "DD-r²SCAN": 0.14, "HISS": 0.26, "r²SCAN": 0.28}, "absorbed_light_that_frees_the_carrier_eV": {"HSE06": 1.41, "DD-r²SCAN": 1.73, "HISS": 1.62, "r²SCAN": 0.89}, "direct_multiphonon_cross_section_at_300_K_cm²": {"HSE06": 2.7e-21, "DD-r²SCAN": 9.1e-20, "HISS": 2.4e-22, "r²SCAN": 9.8e-23}, "its_range_among_the_hybrids_in_decades": 2.6, "in_HSE06": {"coupling_eV_per_u½Å": 0.0052, "coupling_taken_at": "Ta_Hf–Y_Zr(-2)", "Sommerfeld_factor_at_300_K": 0.015, "coefficient_at_300_K_cm³_per_s": 2.4e-14, "cross_section_cm²": {"150 K": 1.8e-24, "450 K": 5.1e-20}, "its_activation_energy_near_300_K_eV": 0.22}}, "hole_capture": {"reaction": "Ta_Hf–Y_Zr(-2) + h⁺ → Ta_Hf–Y_Zr(-1)", "centre": "attractive", "energy_released_eV": {"HSE06": 5.49, "DD-r²SCAN": 5.99, "HISS": 6.39, "r²SCAN": 4.61}, "barrier_on_the_curves_eV": {"HSE06": "over 2.5", "DD-r²SCAN": "over 2.5", "HISS": "over 2.5", "r²SCAN": "over 2.5"}, "Marcus's_barrier_eV": {"HSE06": "over 2.5", "DD-r²SCAN": "over 2.5", "HISS": "over 2.5", "r²SCAN": "over 2.5"}, "emitted_light_eV": {"HSE06": 4.21, "DD-r²SCAN": 4.6, "HISS": 4.87, "r²SCAN": 3.58}, "its_width_at_0_K_eV": {"HSE06": 0.5, "DD-r²SCAN": 0.5, "HISS": 0.52, "r²SCAN": 0.48}, "doubts_on_the_cross_section": "In HSE06 the capture releases over three times its relaxation energy, where one vibration gives far too little, and other routes usually take over. An attractive centre often captures much faster through its hydrogen-like states.", "direct_multiphonon_cross_section_at_300_K_cm²": {"HSE06": "under 1e-24", "DD-r²SCAN": "under 1e-24", "HISS": "under 1e-24", "r²SCAN": "under 1e-24"}, "in_HSE06": {"coupling_eV_per_u½Å": 0.0041, "coupling_taken_at": "Ta_Hf–Y_Zr(-2)", "Sommerfeld_factor_at_300_K": 18.0}}, "agreement_between_methods": {"the_level_lies": {"in the gap's upper half": "HSE06, DD-r²SCAN and HISS", "outside the gap": "r²SCAN"}, "the_lower_barrier_on_the_curves_is": {"the electron's": "HSE06, DD-r²SCAN, HISS and r²SCAN"}, "the_electron's_capture_is": {"not inverted": "HSE06, DD-r²SCAN, HISS and r²SCAN"}, "the_hole's_capture_is": {"inverted": "HSE06, DD-r²SCAN, HISS and r²SCAN"}, "range_of_λ_among_the_hybrids_as_percent_of_its_mean": 15}, "atoms_in_HSE06": {"orbital_that_takes_the_carrier": "By Löwdin's projections at x = 0.5 and one k-point, which can make like atoms differ, it has 51% on Ta1 (mostly d) and 16% on Zr1 (mostly d), and 5% on the half of the atoms that is furthest from the defect.", "bonds_and_near_distances_that_change_most_Å_from_-1_to_-2": ["O11–Ta1 2.296 → 2.649", "O4–Zr4 3.131 → 2.849", "Zr2–O7 2.207 → 2.074", "Zr1–O13 2.163 → 2.267", "O11–Zr3 2.233 → 2.161", "Zr1–O14 2.123 → 2.195"], "columns": "atom | place at x = 0, in Å from the defect's middle | move to x = 1, in Å | moments at x = 0 and 1, in μB | Bader charges likewise", "nearest_atoms": ["Ta1 | 0.18 -1.34 -1.27 | 0.20 0.00 0.12 | 0.70 0.00 | 2.68 2.42", "Y1 | -0.18 1.34 1.27 | -0.02 0.03 0.02 | 0.00 0.00 | 2.27 2.27", "O1 | 0.67 -0.48 0.40 | -0.06 0.00 0.13 | 0.01 0.00 | -1.35 -1.34", "O2 | -0.76 0.31 -2.04 | 0.05 -0.02 0.10 | 0.03 0.00 | -1.36 -1.37", "O3 | 1.16 -2.66 -2.56 | 0.01 0.01 0.02 | 0.02 0.00 | -1.38 -1.40", "O4 | 1.84 -0.28 -2.08 | -0.06 0.14 -0.16 | 0.02 0.00 | -1.37 -1.37", "O5 | -1.26 -2.32 -0.04 | 0.00 0.00 -0.05 | 0.03 0.00 | -1.38 -1.38", "O6 | 1.24 2.44 2.57 | -0.01 0.01 0.00 | 0.00 0.00 | -1.40 -1.40", "O7 | 1.37 -2.80 -0.02 | -0.11 -0.17 0.06 | 0.03 0.00 | -1.38 -1.39", "O8 | -0.82 0.32 3.20 | -0.01 0.01 0.01 | 0.00 0.00 | -1.39 -1.39", "O9 | -2.05 0.33 0.47 | -0.02 0.02 0.03 | 0.00 0.00 | -1.37 -1.36", "O10 | -1.32 2.79 -0.07 | -0.01 0.01 0.00 | 0.00 0.00 | -1.41 -1.41", "O11 | -1.45 -2.32 -2.56 | -0.08 -0.09 -0.08 | 0.01 0.00 | -1.38 -1.36", "O12 | -1.49 2.77 2.57 | -0.01 0.01 0.00 | 0.00 0.00 | -1.39 -1.40", "O13 | 1.81 -0.28 2.99 | 0.00 0.01 0.02 | 0.00 0.00 | -1.39 -1.39", "Zr1 | 2.42 -1.36 1.22 | -0.03 -0.04 -0.09 | 0.02 0.00 | 2.73 2.49", "Zr2 | -0.21 -3.68 1.23 | -0.04 -0.02 0.02 | 0.01 0.00 | 2.73 2.72", "Zr3 | -0.21 -3.68 -3.83 | -0.02 0.01 0.00 | 0.01 0.00 | 2.74 2.74", "Hf1 | 2.77 -3.69 -1.30 | -0.02 0.07 0.01 | 0.01 0.00 | 2.77 2.72", "Zr4 | -0.19 1.34 -3.82 | 0.03 -0.06 0.06 | 0.02 0.00 | 2.73 2.73", "O14 | 3.79 -2.33 2.51 | 0.02 -0.01 -0.01 | 0.00 0.00 | -1.39 -1.40"]}, "curves_in_HSE06": {"columns": "x | Q in u½Å | the cell's energy in eV above its own minimum, of Ta_Hf–Y_Zr(-1) | of Ta_Hf–Y_Zr(-2). Brackets mark a point that the curve leaves out, as one charge's electrons are changing their state there or before it, and a dash one that wasn't obtained.", "points": ["-1.20 | -5.14 | 2.630 | –", "-0.92 | -3.93 | 1.426 | –", "-0.64 | -2.71 | 0.628 | (1.245)", "-0.36 | -1.52 | 0.182 | (0.839)", "0.00 | 0.00 | 0.000 | (0.565)", "0.25 | 1.07 | 0.072 | 0.391", "0.50 | 2.13 | 0.265 | 0.207", "0.75 | 3.20 | 0.566 | 0.060", "1.00 | 4.27 | 0.994 | 0.000", "1.39 | 5.95 | 2.004 | 0.201", "1.66 | 7.11 | 2.988 | 0.627", "1.96 | 8.37 | 4.366 | 1.421", "2.26 | 9.65 | 6.104 | 2.619"]}, "host_crystal": {"primitive_cell_Å": ["0.0000 5.0511 0.0000", "-0.0077 0.0000 5.0781", "5.2654 0.0000 -0.0080"], "supercell_matrix": [[-2, 1, -1], [1, -2, -1], [-1, -2, 1]], "nearest_image_Å": 12.5, "means_over_directions_in_r²SCAN": {"optical_permittivity": 4.88, "static_permittivity": 23.6, "mean_longitudinal_optical_phonon_meV": 83}, "masses_of_one_band_and_valley_in_HSE06": {"electron": {"density_of_states": 1.8, "harmonic_mean": 1.8}, "hole": {"density_of_states": 2.5, "harmonic_mean": 1.7}}}, "notes_on_the_results": {"notes_with_values_in_HSE06_unless_they_name_another_method": ["This Ta_Hf–Y_Zr(-2) lies 0.15 eV above the lowest that was found at that charge, and so is metastable. The level between the two charges' lowest states is at 5.34 eV from the valence band's edge.", "Ta_Hf–Y_Zr(-2) is never the lowest charge (a negative U), by at least 0.09 eV: -1 and -3 are equal at 5.25 eV from the valence band's edge.", "At the other charge's structure Ta_Hf–Y_Zr(-2) has a lower electronic state than the one whose values are given: by 0.32 eV in HSE06 (net spin 2 μB), 0.46 eV in DD-r²SCAN (net spin 2 μB) and 0.48 eV in HISS (net spin 2 μB).", "In the search for starts this pair at -2 lay above its separated parts at every Fermi level, so there it isn't bound, and would last only while they can't move.", "In HSE06 the carrier changes its orbital on the defect between the minima. The curves keep to one orbital, so barriers beyond that change are less sure.", "In r²SCAN the level lies outside the gap, so one of the two charges would give up its carrier to a band.", "With no defect, this host traps electrons in HSE06, and this level is little deeper than that, if at all. "]}, "run_times": ["HSE06 relaxation and search for lower electronic states in our DFT code, 4 runs (144 atoms): 41 to 67 s each on one H100.", "HSE06 in our DFT code: both charges' relaxations, the points of both curves, and the searches for lower electronic states (144 atoms): 296 s on one H100.", "HSE06 relaxation of the perfect supercell, and band edges in the primitive cell, in our DFT code (144 atoms): 24 s on one H200.", "HSE06 electron–phonon couplings with the band edges in our DFT code (144 atoms): 65 s on one H100.", "DD-r²SCAN in our DFT code: both charges' relaxations, the points of both curves, and the searches for lower electronic states (144 atoms): 492 s on one H100.", "DD-r²SCAN relaxation of the perfect supercell, and band edges in the primitive cell, in our DFT code (144 atoms): 24 s on one H200.", "HISS in our DFT code: both charges' relaxations, the points of both curves, and the searches for lower electronic states (144 atoms): 426 s on one H100.", "HISS relaxation of the perfect supercell, and band edges in the primitive cell, in our DFT code (144 atoms): 34 s on one H200.", "r²SCAN in our DFT code: both charges' relaxations, the points of both curves, and the searches for lower electronic states (144 atoms): 1,105 s on 32 vCPUs (Intel Xeon 6975P-C).", "r²SCAN relaxation of the perfect supercell, and band edges in the primitive cell, in our DFT code (144 atoms): 17 s on 32 vCPUs (AMD EPYC)."]}